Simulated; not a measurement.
{"formula": "MnPaTeS2", "space_group": "P2_1/m", "property": "relaxed structure and formation energy", "method": {"name": "r²SCAN", "program": "dft", "known_error": "On compounds of Pa to Cm in our tests, with or without rVV10, it missed over 50 measured formation enthalpies by 0.07 to 0.08 eV per atom and 147 volumes by 2.2% on average. Its competing phases and elements may have used any of our builds. Put on one zero, their energies agreed within 0.13 meV per atom in nine of ten, but about one magnetic run in fifty ended in another state."}, "notes": ["A learned potential took the relaxation's first steps, and DFT finished it. No distortion of lower symmetry was looked for, except any that an order of spins or orbitals brings, so the crystal may be unstable against one.", "The values with spin–orbit coupling rest on a further run, with no atom moved and the spins started along c. All the others leave it out. With Pa to Cm we haven't tested the coupling's effect on the formation energy against measurement, and it can differ much between functionals and between programs.", "The hull is built from a list of measured and predicted phases of these elements, in the same method. Most of those were relaxed by a learned potential and then loosely by DFT, which in a few left the potential's cell as it was.", "In our tests the cohesive energies of 22 transition metals missed by 0.4 eV per atom on average, and a compound carries its elements' errors in proportion.", "In our tests the cohesive energies of Th to Cm missed by up to 1 eV per atom.", "A label such as S1 counts that element's sites, in the structure's order.", "Our list of phases has no other structure of this formula, so none was compared.", "Few compounds of Pa have been made, so a missing competing phase is likelier than usual.", "A partly filled 5f shell has several states in r²SCAN, and a calculation can end in one that is up to 0.1 eV per atom above the lowest, with another gap and another ranking of the magnetic orders.", "The moments on protactinium are the spins alone, without the orbital moment, which opposes the spin and is usually as large or larger. The real moments on protactinium, and their order, may be quite different, or they may vanish.", "Protactinium has no stable isotope, so this crystal is radioactive.", "Its gap is called direct or indirect in the zone of the magnetic cell, which is twice as large as the crystal's primitive cell and folds its bands. r²SCAN puts the filled 5f levels of protactinium too high and the empty ones too low, so the real gap may be much wider than r²SCAN's.", "r²SCAN can choose the wrong magnetic order, or give one to a crystal that really has none."], "values": {"formation_energy_eV_per_atom": -1.328, "energy_above_hull_meV_per_atom": 69, "cohesive_energy_eV_per_atom": 4.88, "band_gap_eV": 0.28, "gap_is_direct": false, "least_direct_gap_eV": 0.42, "density_g_per_cm3": 6.62, "volume_Å3_per_atom": 23.96, "magnetic_order": "antiferromagnetic", "kind_of_order_is_decided_in_this_method": true, "net_moment_μB_per_formula_unit": 0.0, "formation_energy_with_spin_orbit_eV_per_atom": -1.328, "band_gap_with_spin_orbit_eV": 0.24, "dimensions_of_bonding": 3, "is_polar": false, "nearest_neighbours_Å": {"Mn–S": 2.49, "Pa–S": 2.78, "Mn–Te": 2.85}, "neighbours": {"Mn": "4 S (1 at 2.49, 1 at 2.50 and 2 at 2.65 Å) and 2 Te at 2.85 Å [MnS₄Te₂ octahedron, angles 82 to 109°]", "Pa": "5 S (4 at 2.78 and 1 at 2.88 Å), 3 Te (2 at 3.20 and 1 at 3.46 Å) and 1 Mn at 3.47 Å", "Te": "2 Mn at 2.85 Å (87° apart) and 3 Pa (2 at 3.20 and 1 at 3.46 Å)", "S1": "3 Mn (1 at 2.50 and 2 at 2.65 Å) and 2 Pa at 2.78 Å", "S2": "1 Mn at 2.49 Å and 3 Pa (2 at 2.78 and 1 at 2.88 Å)"}, "shortest_distances_of_other_pairs_Å": {"Mn–Mn": 3.82, "Pa–Pa": 3.92}, "lowest_mixture_of_other_formulas": [{"formula": "MnPa8S17", "space_group": "C2/m", "share_of_atoms": 0.578, "formation_energy_eV_per_atom": -1.866, "structure_is_by_analogy": true}, {"formula": "MnTe", "space_group": "P4/nmm", "share_of_atoms": 0.356, "formation_energy_eV_per_atom": -0.607, "structure_is_from": "our own calculations"}, {"formula": "PaTeS", "space_group": "Pnma", "share_of_atoms": 0.067, "formation_energy_eV_per_atom": -1.545, "structure_is_by_analogy": true}], "energy_above_that_mixture_meV_per_atom": 69}, "structure": {"cell": {"a": 7.798, "b": 3.916, "c": 8.414, "beta": 111.17}, "sites": [["Mn", "2e", 0.1765, 0.25, 0.1799], ["Pa", "2e", 0.7818, 0.25, 0.2791], ["Te", "2e", 0.5663, 0.25, 0.8403], ["S", "2e", 0.0643, 0.25, 0.8619], ["S", "2e", 0.1707, 0.25, 0.4735]], "relaxed_in": "r²SCAN", "before_relaxation": {"source": "a calculated one from the Alexandria database", "space_group": "P2_1/m", "cell": {"a": 7.574, "b": 3.926, "c": 8.371, "beta": 111.01}, "sites": [["Mn", "2e", 0.1678, 0.25, 0.1791], ["Pa", "2e", 0.787, 0.25, 0.2812], ["Te", "2e", 0.5697, 0.25, 0.8486], ["S", "2e", 0.0617, 0.25, 0.86], ["S", "2e", 0.1804, 0.25, 0.4768]]}}, "notes_on_the_results": {"notes": ["Through its 2 Te and 4 S, Mn shares a face with 1 Pa, edges with 4 Mn and 3 Pa, and corners with 6 Pa. Through its 3 Te and 5 S, Pa shares faces with 1 Mn and 2 Pa, edges with 3 Mn and 4 Pa, and corners with 6 Mn.", "The formation energy is relative to antiferromagnetic δ-Mn (lower in r²SCAN than its usual form), tetragonal Pa, trigonal Te and orthorhombic S₈.", "The MnTe in the mixture lies 49 meV per atom below its usual form, which is in space group P6_3/mmc (COD 1537607).", "Spin–orbit coupling changes the gap by at most a third, and on average narrows the direct gaps by under a third of the least one, so the bands are taken not to be inverted by it."]}, "run_times": {"relaxation_and_ground_state": ["The learned potential PET-OMat, first guess at the structure, which DFT may not use (10 atoms): 8 s on 4 vCPUs (Intel Xeon).", "r²SCAN single point (10 atoms, 48 k-points, spin-polarised): 27 s on 4 vCPUs (Intel Xeon).", "r²SCAN single point, 22 runs (spin-polarised): from 10 s (10 atoms, 192 k-points, light settings) to 51 s (20 atoms, 100 k-points, light settings) on 16 vCPUs (Intel Xeon), summing to 8.0 min.", "r²SCAN relaxation, 2 runs (spin-polarised): 43 s (10 atoms, 180 k-points, 7 steps) and 53 s (20 atoms, 40 k-points, 6 steps) on 16 vCPUs (Intel Xeon).", "r²SCAN single point with band energies, 3 runs (20 atoms, spin-polarised): from 18 s (24 k-points, bands at 14 k-points) to 91 s (80 k-points, bands at 109 k-points) on 16 vCPUs (Intel Xeon), summing to 2.6 min.", "r²SCAN+SOC single point with band energies, 2 runs (20 atoms, 24 k-points): 53 s (with a search for the band edges over many further k-points) and 60 s (bands at 14 k-points) on 16 vCPUs (Intel Xeon).", "Together these used 3.8 vCPU-hours."]}}